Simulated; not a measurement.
{"formula": "Sc6TeO12", "space_group": "R-3", "property": "point defect", "of": {"defect": "Sc on Te's site"}, "method": {"name": "r²SCAN supercell at one k-point, searched from several starting structures in PBEsol, relaxed in VASP, given its energies by single points in our DFT code, corrected for its size, and set against HSE06's band edges", "program": "VASP 6.6.1 for the supercells' structures, with our DFT code for their energies, our DFT code for the band edges and the permittivity, and pydefect 0.10.1 for the correction", "known_error": "This sort of defect wasn't checked systematically, but donors' levels deeper than 0.1 eV were 0.4 eV from measured ones on average, and anion vacancies' 0.6 eV, and localised holes were up to 0.8 eV too deep; formation energies were 0.5 eV off for Schottky and Frenkel pairs, nearly all in halides, and a like calculation of neutral oxygen vacancies was 0.8 eV off. All those tests but the oxygen vacancies' had VASP's energies for the supercells, and not our DFT code's. The cells weren't relaxed again in our DFT code, which would usually change the energies only slightly."}, "notes": ["Charges from +3 to −3 were calculated, in a supercell of 114 atoms whose images lie 11.1 Å apart. There, at one mean-value k-point, away from Γ, VASP relaxed 26 defect structures with PBEsol, and then, with r²SCAN, the best at each charge that the defect held. A relaxation stops, often at its first step in the second functional, once it is predicted to gain under 4 meV more in the first or 8 meV in the second, and that gain is counted. One that runs out of steps may have up to 50 meV left. The size correction (after Kumagai and Oba) uses a static permittivity of 17.1 to 18.2 by axis.", "Where Sc has a partly filled d or f shell, its levels are less sure, since r²SCAN misplaces such a shell.", "Each charge's spin was chosen at a k-point that splits degenerate levels, and in PBEsol unless another came close there, so a higher one may be the true one. Only the nearest neighbours are listed, so longer bonds may be left out. HSE06 often makes so wide a gap too narrow, by a few tenths of an eV or, in the widest, by over 2 eV, so levels may lie further from one edge or both than is given, and one just inside the true gap may be missed. The edges' error also passes into the formation energies of charged states, and of those with a shallow or localised carrier.", "The remaining notes are on the crystal's structure and ground state.", "The gap in r²SCAN is typically 20 to 30% too narrow, by our tests."], "caution": "Some of these results are doubtful; see the notes after them.", "structure": {"cell": {"a": 9.253, "c": 8.734}, "sites": [["Sc", "18f", 0.0342, 0.2491, 0.64], ["Te", "3a", 0, 0, 0], ["O", "18f", 0.0252, 0.2182, 0.3959], ["O", "18f", 0.0286, 0.1881, 0.8821]], "relaxed_in": "r²SCAN", "starting_structure": "a calculated one from the Materials Cloud three-dimensional crystals database, as copied in the data set Massive Atomic Diversity"}, "values": {"host_band_gap_eV": 5.4, "stable_charges": null, "transition_levels": [{"charges": "0/-1", "above_valence_band_eV": null, "below_conduction_band_eV": null}, {"charges": "-1/-2", "above_valence_band_eV": null, "below_conduction_band_eV": null}, {"charges": "-2/-3", "above_valence_band_eV": 1.48, "below_conduction_band_eV": 3.92, "kind": "hole localised at the defect"}], "formation_energy_with_fermi_level_at_valence_band_top_eV": {"0": 5.3, "-1": null, "-2": 8.09, "-3": 9.57}, "formation_energy_with_fermi_level_in_mid_gap_eV": 1.47, "growth_for_these_energies": {"favours_the_defect": "most", "chemical_potentials_from_elements_at_0_K_eV": {"Sc": -7.99, "Te": -2.11}, "in_equilibrium_with": ["O₂ gas at 1000 K and 1 bar", "solid Sc₂O₃ from the Materials Project"]}, "opposite_growth": {"chemical_potentials_from_elements_at_0_K_eV": {"Sc": -7.27, "Te": 0.0}, "in_equilibrium_with": ["elemental Te", "solid Sc₂Te₅O₁₃ from the Materials Project"], "adds_to_formation_energy_eV": 1.39}, "unpaired_electrons": {"0": 1, "-1": 0, "-2": 1, "-3": 0}}, "ground_state": {"method": "r²SCAN", "program": "our DFT code", "energy_above_hull_meV_per_atom": 0, "magnetic_order": "none"}, "notes_on_the_results": {"notes": ["Aligned by the mean electrostatic potential, HSE06's valence-band top lies 0.71 eV below r²SCAN's, and its conduction-band bottom 0.44 eV above r²SCAN's, whose gap is 4.26 eV with the supercell's settings. These values leave out spin–orbit coupling, which hardly changes the ground state's gap. Unless it is said below, a deep level stays put while those edges move, so its depth changes by that edge's shift.", "The formation energies and levels are from single points in our DFT code with r²SCAN, at the same k-point, on the structures that VASP relaxed: the perfect cell's and the defect's at charges of +3, +2, +1, 0, −1, −2 and −3, and also as the trapped hole distorts it. The elements' energies are our DFT code's too, as the chemical potentials are. The structures, the spins, the orbitals that decide which states count and the relaxation that follows a capture are VASP's. So are r²SCAN's own gap and band edges above, and the energy by which the perfect crystal traps a carrier, which therefore compares only roughly with the energies here.", "At the level (−2/−3) the hole is localised on a single O (one with 4 Sc neighbours). Its energy is taken from the orbital that it empties, in the distorted cell with that orbital filled, since r²SCAN would spread it out, and moves with the valence-band top from r²SCAN to HSE06.", "At a charge of −3, it has 6 O at 2.09 Å, where Te had 6 O at 1.92 Å. At a charge of 0, with one unpaired electron and 77% of the atoms' spin on two O, it has 6 O at 1.94 to 2.24 Å, where Te had 6 O at 1.92 Å, and lies 0.3 Å off the site, and one O atom has moved 1.5 Å off its site, and two O have formed a bond of 1.41 Å. At a charge of +1, with two unpaired electrons and 70% of the atoms' spin on three O, it has 6 O at 1.93 to 2.18 Å, where Te had 6 O at 1.92 Å, and lies 0.4 Å off the site, and one O atom has moved 0.9 Å off its site, and two O have formed a bond of 1.38 Å. At a charge of −2 the defect has the localised hole. 68% of its orbital is on one O. The O's 4 bonds to Sc, of 2.06 to 2.40 Å, lengthen by between 0.06 and 0.40 Å. The O moves 0.24 Å relative to those neighbours.", "The following capture's numbers are only for information, and aren't settled, since the energy of one of its two charges isn't. At a charge of 0 the defect can capture an electron from the conduction-band bottom, which frees 3.90 eV. The atoms then move, and give 1.19 eV to phonons, so the emission peaks at 2.70 eV. Of that relaxation, 0.31 eV is the correction for the cell's size, mostly for the ions' polarisation beyond it. The motion and its forces are only those within the cell. By the forces that set off that motion, the phonons' mean energy is 61 meV, and so the Huang–Rhys factor is 19. That makes the band 0.64 eV wide at half its height in the cold, and 0.70 eV at 300 K. The two states' parabolas cross 1.5 eV up, which is the classical barrier to capture without light. Any error in HSE06's gap passes into these energies. This capture is at the level (0/−1), 1.51 eV above the valence-band top and 3.90 eV below the conduction-band bottom. That isn't among the levels above, since the state at a charge of −1 misses being stable by 0.11 eV where it comes nearest. In that state, it has 6 O at 1.96 to 2.14 Å, where Te had 6 O at 1.92 Å, and lies 0.3 Å off the site, and two O have formed a bond of 1.51 Å. Stiff modes rule the phonons' mean energy, and far softer ones may rule the atoms' motion, so that Huang–Rhys factor can't be trusted. The electron is taken from its band's edge, though by this method it first traps itself in this crystal, by 1.17 eV, which would lower the zero-phonon line by as much. In our tests in GaN, this method's emission peaks were 0.15 to 0.9 eV too low.", "These further numbers aren't settled. A state at a charge of +2 isn't counted, since this method can't put a further, loosely held hole on the same footing as the trapped first one. If it is counted, then by r²SCAN's own states, at +3, +2, +1, 0, −1, −2 and −3, without the trapped one, (+2/+1) lies 0.11 eV above the valence-band top. A carrier in a wide orbital is counted from its band edge there, and moves with it from r²SCAN to HSE06. The energy of so spread a hole depends on the cell. At its one k-point, the perfect crystal's highest filled level lies 0.04 eV below the valence-band top.", "At a charge of +1, but for the move of the valence-band top to HSE06's, holes are bound hardly more deeply than in the perfect crystal, if at all, and may lie on the host. So that charge isn't counted. The closed shell at a charge of −1 came out unstable beside a stable open one, from whose structure it wasn't started. So a lower form or spin of it may have been missed, and its energy and levels aren't settled. By this method a hole also traps itself in the perfect crystal, by 0.67 eV, so no more than the rest of its depth binds it to the defect. Whether a charge more positive than 0 is stable isn't known, since that turns on an energy that this method can't give.", "These numbers aren't settled, and are only for information. The charges that came out stable are +1, 0, −2 and −3. With the Fermi level at the valence-band top, the formation energy came out at 4.69 eV at a charge of +1 and 6.81 eV at −1. Counted from the valence-band top, the runs put the level (+1/0) at 0.61 eV and the level (0/−2) at 1.40 eV.", "O₂ is taken as no richer than at 1000 K and 1 bar, and all else is at 0 K. With the Fermi level less than 2.21 eV below the conduction-band bottom its energy is below zero, so it would form until it had pushed the Fermi level back."]}, "run_times": {"this_property": ["Our DFT code, HSE06 single point with band energies (19 atoms, 3×3×3 k-mesh, bands at 5 k-points): 76 s on 16 vCPUs (AMD EPYC).", "Our DFT code, r²SCAN single point with band energies (19 atoms, 100 k-points, bands at 4 k-points): 11 s on 4 vCPUs (AMD EPYC).", "Our DFT code, r²SCAN DFPT Γ-point phonons, permittivity and Born charges with their ground state (19 atoms, 54 k-points, further k-points of its own for the field's response): 33 s on 16 vCPUs (AMD EPYC).", "pydefect, finite-size charge corrections, 39 runs: 2 to 5 s each on 4 vCPUs, summing to 1.8 min.", "Our DFT code, r²SCAN single point, 9 runs (114 atoms, 1 k-point): from 60 s to 4.5 min (spin-polarised, charged cell) on 4 vCPUs (Intel Xeon), summing to 23 min.", "Our DFT code, r²SCAN single point with band energies (19 atoms, 100 k-points, bands at 16 k-points): 19 s on 4 vCPUs (Intel Xeon).", "Its runs, timed or not, include those on the perfect crystal, and any on an element, but not those behind its hull of competing phases."]}}